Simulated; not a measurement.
{"formula": "SrY2Si2S8", "space_group": "Cc", "property": "Seebeck coefficient against doping and temperature", "of": {"carriers": "holes"}, "method": {"name": "Boltzmann equation at a constant relaxation time, on r²SCAN's bands with spin–orbit coupling", "program": "The DFT code and BoltzTraP2 26.3.1", "known_error": "In our only tests with gaps over 1 eV in r²SCAN, on three oxides and TiCoSb, whose gaps reach 2.2 eV, it fell short of all 14 measured coefficients, typically by a third. Our checks add no k-points between the lines that a note describes, so a value can occasionally be off by several times what they show, above all where many bands cross near an edge, as in a supercell."}, "notes": ["Each mass is that of one parabolic band with as many holes and the same conductivity or Seebeck coefficient.", "The values without an axis are for grains of all orientations side by side. In so low a symmetry the axes are the conductivity's principal ones, which are found anew at each doping and temperature.", "While one sign of carrier conducts, the coefficient depends on how the relaxation time changes with energy, and not on its length. The second set of values has scattering in proportion to the density of states, which in doped crystals missed measurements by more, nearly always falling short, and sometimes had the wrong sign.", "Doping only moves the Fermi level in the static crystal's bands, which is crude at 10²¹ per cm³. Phonon drag and polarons are left out, and whether the crystal can be so doped or so heated isn't calculated.", "The remaining notes are on the crystal's structure and ground state.", "The gap in r²SCAN is typically 20 to 30% too narrow, by our tests."], "caution": "Some of these results are doubtful; see the notes after them.", "values": {"net_doping_per_cm3": [1e+18, 1e+19, 1e+20, 1e+21], "seebeck_coefficient_microvolt_per_K": {"300 K": [703, 504, 306, 104], "600 K": [752, 553, 354, 155], "900 K": [789, 591, 393, 196]}, "seebeck_coefficient_with_scattering_by_density_of_states_microvolt_per_K": {"300 K": [689, 491, 292, 95], "600 K": [754, 555, 357, 164], "900 K": [799, 600, 402, 209]}, "seebeck_coefficient_by_axis_microvolt_per_K": {"best conducting": {"300 K": [699, 500, 301, 97], "600 K": [738, 540, 341, 139], "900 K": [770, 571, 373, 174]}, "second": {"300 K": [702, 503, 305, 110], "600 K": [774, 576, 378, 187], "900 K": [825, 626, 429, 236]}, "third": {"300 K": [716, 517, 318, 114], "600 K": [758, 559, 360, 157], "900 K": [788, 589, 390, 189]}}, "conductivity_over_relaxation_time_1e18_per_ohm_m_s": {"300 K": [0.0044, 0.044, 0.43, 3.5], "600 K": [0.0028, 0.028, 0.27, 2.3], "900 K": [0.0021, 0.021, 0.21, 1.9]}, "conductivity_over_relaxation_time_by_axis_1e18_per_ohm_m_s": {"best conducting": {"300 K": [0.0076, 0.076, 0.74, 5.8], "600 K": [0.0045, 0.045, 0.44, 3.6], "900 K": [0.0032, 0.032, 0.31, 2.7]}, "second": {"300 K": [0.0031, 0.03, 0.3, 2.3], "600 K": [0.0021, 0.021, 0.21, 1.8], "900 K": [0.0018, 0.018, 0.18, 1.7]}, "third": {"300 K": [0.0027, 0.027, 0.26, 2.3], "600 K": [0.0018, 0.018, 0.18, 1.6], "900 K": [0.0014, 0.014, 0.14, 1.2]}}, "fermi_level_below_the_valence_band_top_eV": {"300 K": [-0.17, -0.11, -0.05, 0.03], "600 K": [-0.38, -0.26, -0.14, 0.0], "900 K": [-0.6, -0.42, -0.24, -0.05]}, "conductivity_mass_in_electron_masses": {"300 K": [6.4, 6.4, 6.5, 8.1], "600 K": [10, 10, 10, 12], "900 K": [13, 13, 13, 15]}, "seebeck_mass_in_electron_masses": {"300 K": [5.1, 5.0, 4.9, 3.8], "600 K": [3.7, 3.7, 3.6, 3.2], "900 K": [3.3, 3.3, 3.3, 3.1]}, "highest_power_factor_over_relaxation_time_1e10_W_per_m_K2_s": {"300 K": 5.5, "600 K": 6.0, "900 K": 7.3}, "doping_at_that_power_factor_per_cm3": {"300 K": 4e+20, "600 K": 6e+20, "900 K": 1e+21}, "seebeck_coefficient_at_that_power_factor_microvolt_per_K": {"300 K": 192, "600 K": 195, "900 K": 196}, "gap_of_these_bands_eV": 3.18}, "structure": {"cell": {"a": 15.244, "b": 9.079, "c": 10.101, "beta": 120.72}, "sites": [["Sr", "4a", 0, 0.0708, 0], ["Y", "4a", 0.1712, 0.4282, 0.4868], ["Y", "4a", 0.3264, 0.0986, 0.9985], ["Si", "4a", 0.0877, 0.2689, 0.7254], ["Si", "4a", 0.2572, 0.2358, 0.2692], ["S", "4a", 0.0019, 0.2708, 0.4801], ["S", "4a", 0.0067, 0.4047, 0.7957], ["S", "4a", 0.1062, 0.0594, 0.8255], ["S", "4a", 0.1115, 0.3221, 0.1937], ["S", "4a", 0.2369, 0.3472, 0.7951], ["S", "4a", 0.2665, 0.0166, 0.2068], ["S", "4a", 0.3235, 0.3634, 0.1637], ["S", "4a", 0.3341, 0.2437, 0.5143]], "relaxed_in": "r²SCAN", "starting_structure": "a guess, made by putting other elements into another crystal's structure, and relaxing or resizing it with learned potentials"}, "ground_state": {"method": "r²SCAN", "program": "dft", "energy_above_hull_meV_per_atom": 0, "magnetic_order": "none"}, "notes_on_the_results": {"notes": ["The holes are so heavy that they may hop rather than move in bands, which the calculation assumes.", "The bands have a gap of 3.18 eV, against a gap of 3.19 eV without spin–orbit coupling.", "Within 0.3 eV of their top, the valence bands have maxima at the zone-boundary point k = (0.5, 0.5, 0) (one valley), at the zone-boundary point k = (0, 0, 0.5) (one valley, 0.09 eV lower), at the zone-boundary point k = (0, 0, 0.5) (one valley, 0.18 eV lower) and at the zone-boundary point k = (0, 0, 0.5) (one valley, in one spin–orbit branch, 0.22 eV lower). Here k is in the reciprocal axes of the conventional cell. Valleys with a barrier of under 15 meV between them count as one. Where the coupling parts the spins, a valley that is named for a point may lie beside it. Where two bands cross, the interpolation can make the crossing look like a valley.", "The sums count the calculated bands' states within 1.2 eV of the band edges, with BoltzTraP2's limit on the Fermi function's argument (fd._FD_XMAX) set to 60. For the second set, our script finds the mean squared velocity at each energy in bins of 0.005 meV, on up to eight randomly shifted k-meshes.", "BoltzTraP2 interpolated the bands from 806 k-points that symmetry leaves distinct, and misses further points near the edges by about 1 meV. The crystal's lattice planes lie up to 8.7 Å apart, so each k-point near a band edge was put on a line of 16 across the zone, at right angles to those planes. As a check, the sums were repeated with lines of half as many, and with a Fourier series that is smoother from one line to the next, each time with other random shifts. That changes the given tables of Seebeck coefficients and conductivities by 2% or less, with a coefficient's size taken as at least 86 μV/K and at most 500.", "The highest power factor is sought among the dopings of 10¹⁷ to 10²¹ per cm³ that give the coefficient the carriers' own sign, and leave the Fermi level within 0.5 eV of the gap. At 900 K it is still rising at one of those limits."]}, "run_times": {"this_property": ["r²SCAN+SOC single point with band energies, 2 runs (26 atoms, 16 k-points): 29 s (bands at 23 k-points) and 2.1 min (bands at 73 k-points) on 16 vCPUs.", "r²SCAN+SOC single point with band energies, 4 runs (26 atoms, 16 k-points, bands at 187 k-points): 4.5 to 15 min each on 16 vCPUs (Intel Xeon), summing to 35 min.", "BoltzTraP2, band interpolation and Boltzmann transport, 3 runs (26 atoms, 50 bands): from 55 s to 96 s (both of those: 806 irreducible k-points) on 4 vCPUs (AMD EPYC), summing to 3.4 min.", "BoltzTraP2, band interpolation and search for valleys (26 atoms, 50 bands, 64 irreducible k-points): 2 s on 4 vCPUs (AMD EPYC).", "Together these used 10 vCPU-hours."]}}